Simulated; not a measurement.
{"formula": "YNi2Al3", "space_group": "Cmcm", "property": "orbital make-up of the electronic states", "method": {"name": "r²SCAN, with Löwdin's projections of the states", "program": "our DFT code", "known_error": "In our tests on 61 crystals, our DFT code and VASP agreed within 0.05 eV on a centre and 1 point on a share nine times in ten, but another choice of orbitals often changes a share by 10 to 60% of itself, and typically moves a centre by 0.1 eV, or by 0.3 for an early metal's d and 0.7 for a metal's p."}, "notes": ["Our DFT code projects the states on free atoms' orbitals, made orthogonal by Löwdin's method, and our own script averages over energy, so counts and shares are approximate.", "A shell's centre is the mean energy of the middle 80% of its filled states, over all its element's atoms, and its marks are the means around their 10% and 90% points. Its count includes its share of the bonds, so a formally empty shell has one too.", "Energies are from the Fermi level, and states are counted down to −12 eV, or −17 for Y 4d and Al 3p. A shell may have gaps between its marks, so its centre is a mean and needn't be a level. Weight in a distant band can pull a mark far out, and the centre too.", "Densities of states are of both spins, and are converged to about 5%, except beside narrow peaks and in dips. Those at the Fermi level are averaged over about 0.1 eV, so beside a steep edge they take in its tail.", "The rest of the states lies in shells that aren't named, such as most elements' outer s, or in no orbital, as between the atoms. Most metals' empty p shells aren't projected on, so their neighbours' counts and shares take in part of that weight.", "The d shell of Y is wide enough to take in part of the neighbours' states, so its weight in the filled states and at the Fermi level can be too high."], "caution": "The crystal's structure or ground state is in some doubt; see the notes after the results.", "values": {"filled_shells": {"Y 4d": {"electrons_per_atom": 2.2, "centre_eV": -2.15, "lower_mark_eV": -6.0, "upper_mark_eV": -0.3}, "Ni 3d": {"electrons_per_atom": 8.9, "centre_eV": -2.35, "lower_mark_eV": -3.7, "upper_mark_eV": -1.2}, "Al 3p": {"electrons_per_atom": 2.4, "centre_eV": -3.44, "lower_mark_eV": -7.1, "upper_mark_eV": -0.8}}, "states_at_the_fermi_level_per_eV_per_atom": 0.42, "mean_states_per_eV_per_atom_in_ranges_from_the_fermi_level": {"−1.5 to 0 eV": 0.64, "−0.3 to 0 eV": 0.38, "0 to 0.3 eV": 0.44, "0 to 1.5 eV": 0.38}, "shares_at_the_fermi_level_percent": {"Ni 3d": 34, "Y 4d": 31, "Al 3p": 27, "the rest": 8}, "states_at_the_fermi_level_per_eV_per_atom_of_its_element": {"Y 4d": 0.78, "Ni 3d": 0.43, "Al 3p": 0.23}}, "structure": {"cell": {"a": 9.688, "b": 7.781, "c": 5.077}, "sites": [["Y", "4c", 0, 0.1562, 0.25], ["Ni", "8e", 0.2925, 0, 0], ["Al", "4c", 0, 0.5495, 0.25], ["Al", "8g", 0.1911, 0.7789, 0.25]], "relaxed_in": "r²SCAN", "starting_structure": "a calculated one from the Alexandria database"}, "ground_state": {"method": "r²SCAN", "program": "our DFT code", "energy_above_hull_meV_per_atom": 45, "magnetic_order": "none"}, "notes_on_the_results": {"notes": ["Within 1.5 eV of the Fermi level the density of states, per eV and atom and averaged over about 0.1 eV, is highest (1.47) at −1.45 eV. Within 1.5 eV of the Fermi level it is lowest (0.24) at +0.95 eV.", "The remaining notes are on the crystal's structure and ground state.", "The crystal lies 45 meV per atom above another structure of this formula, one from the Materials Project in space group P6/mmm."]}, "run_times": {"this_property": ["Our DFT code, r²SCAN single point with density of states (12 atoms, 252 k-points, 1,573-point k-mesh for the density of states): 29 s on 16 vCPUs (Intel Xeon)."]}}